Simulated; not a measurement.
{"formula": "BaSr2(BO3)2", "space_group": "C2/m", "property": "Bader charges", "method": {"name": "r²SCAN, with Bader's analysis of the density", "program": "our DFT code", "known_error": "In our tests on over 100 crystals, our DFT code's and VASP's mean charges of an element differed by 0.01 e in the median, and by about 0.3 e at most, in perchlorates, where our DFT code's match a calculation with all the electrons."}, "notes": ["A Bader charge is not an oxidation state: in a salt it's usually smaller, and in an alloy it also counts how the atoms share the space.", "Our own script averages the atoms' charges, and gives any maximum of the density on a bond between two like atoms of a non-metal or metalloid to those atoms.", "The remaining notes are on the crystal's structure and ground state.", "The gap in r²SCAN is typically 20 to 30% too narrow, by our tests."], "values": {"mean_charges_e": {"Ba": 1.61, "Sr": 1.64, "B": 2.39, "O": -1.61}, "mean_basin_volumes_Å3": {"Ba": 24.3, "Sr": 17.4, "B": 1.7, "O": 16.2}}, "structure": {"cell": {"a": 9.291, "b": 5.22, "c": 7.218, "beta": 114.16}, "sites": [["Ba", "2a", 0, 0, 0], ["Sr", "4i", 0.1903, 0, 0.6456], ["B", "4i", 0.4722, 0, 0.2818], ["O", "4i", 0.3122, 0, 0.1721], ["O", "8j", 0.057, 0.2728, 0.3331]], "relaxed_in": "r²SCAN", "starting_structure": "a calculated one from the Alexandria database"}, "ground_state": {"method": "r²SCAN", "program": "our DFT code", "energy_above_hull_meV_per_atom": 84, "magnetic_order": "none"}, "run_times": {"this_property": ["Our DFT code, r²SCAN single point with Bader charges (11 atoms, 240 k-points): 24 s on 4 vCPUs (AMD EPYC)."]}}